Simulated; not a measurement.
{"reaction": "SnH3I → SnH2I + H", "what": "Loss of H from trihydridoiodotin as a radical, in the gas", "about": "Each species is calculated as one uncharged molecule in vacuum, in its lowest form found, whatever its form in a real solid, liquid or vapour. Molecules are chosen to fill series, and some have never been made.", "series": ["Loss of H from MH3I as a radical, in the gas", "Loss of X from SnIX3 as a radical, in the gas", "Loss of H from SnH3Z as a radical, in the gas", "Loss of H from SnHₙI₄₋ₙ as a radical, in the gas"], "method": {"program": "The DFT code, in Gaussian basis sets, with all electrons and scalar relativity (X2C).", "structures": "Shapes, conformers and spins were searched with the learned potential OrbMol-v2. The lowest few of each spin were then relaxed in PBE0-D3(BJ), which also gave the harmonic vibrations. That used x2c-TZVPPall on C and H, and the energies' basis on other atoms.", "energies": "Single points on those structures, each with a search for lower electronic states, in x2c-TZVPPall (quadruple zeta from K on) with added diffuse functions, and with no counterpoise correction. Open shells are unrestricted, and so is a singlet where that lowers it. Each species has the spin that is lowest in ωB97M-V, which is the main method. ωB97M(2) is a double hybrid.", "CCSD(T)": "On restricted Hartree–Fock orbitals, in x2c-TZVPPall, plus MP2's change on going to x2c-QZVPPall with added diffuse functions. Hf to Hg instead have cc-pwCVTZ-PP and cc-pwCVQZ-PP, with core potentials. The valence is correlated, with any shells just under it, and the rest is frozen. It isn't extrapolated to a complete basis.", "thermal_terms": "An ideal gas at 1 bar, of rigid rotors with PBE0-D3(BJ)'s unscaled harmonic vibrations. The entropy of modes under about 100 cm⁻¹ is damped by Grimme's formula. Only one conformer counts, so entropies and free energies of floppy molecules are rough. All the methods share these terms, and the spin–orbit shift.", "charges_and_bond_orders": "Intrinsic charges and spin populations come from the DFT code's own form of intrinsic atomic orbitals, and bond orders are Wiberg–Mayer indices in similar orbitals.", "spin_orbit_coupling": "Its shift is that of self-consistent two-component PBE0, in a triple-zeta basis with spin–orbit core potentials on heavy atoms. A light degenerate radical has its first-order lowering instead, and a free F, Cl or Br atom has its hydride's shift plus that lowering (an atom's from the DFT code's built-in PBE atom)."}, "check_against_measurements": "On 36 measured main-group bond enthalpies (nearly all to H, halogens or alkyls, and none of them to Ga or In), ωB97M-V is off by a mean of 10 kJ/mol (3.1%), and passes the marks that were set beforehand. Its changes between like molecules are 18% off, and 40 of the 40 clear ones have the right sign. The other methods' mean errors are PBE0-D3(BJ) 4.7% on 39, r²SCAN-D4 5.4% on 39, ωB97M(2) 3.3%, CCSD(T) 3.3% on 38. Cases that the two ωB97M functionals were probably fitted to don't count for those.", "check_of_the_search": "Of 139 random reactions that were searched again, with 2.5 times the effort and other random starts, 0 of 263 species and 2 of 32 saddles came out over 4 kJ/mol lower. The largest fall in a barrier was 41 kJ/mol (13%). The reaction enthalpies moved by a mean of 0.1 kJ/mol (0.04%). That leaves out 1 whose repeat hadn't ended.", "products_less_reactants": {"enthalpy_at_298_K_kJ_per_mol": {"ωB97M-V": 304.9, "PBE0-D3(BJ)": 292.4, "r²SCAN-D4": 291.6, "ωB97M(2)": 308.3, "CCSD(T)": 307.9}, "agreement": "The 5 values agree on its sign. They span 17 kJ/mol, or 5% of ωB97M-V's.", "its_parts_kJ_per_mol": {"ωB97M-V electronic energy": 321.6, "spin–orbit shift": -1.0, "PBE0-D3(BJ) zero-point energy": -21.2, "heating to 298 K": 5.5}, "PBE0-D3(BJ)_entropy_at_298_K_J_per_mol_K": 125, "ωB97M-V_Gibbs_energy_at_1_bar_kJ_per_mol": {"298 K": 268, "500 K": 242, "700 K": 215}, "D3(BJ)_dispersion's_part_of_PBE0's_value_kJ_per_mol": 1.3}, "the_broken_bond_in_PBE0-D3(BJ)": {"ligand": "H", "distances_Å": {"Sn–H": 1.703}, "bond_order": 0.93, "relaxed_force_constant_N_per_m": 224, "ligand's_intrinsic_charge_e": -0.13, "ligand's_Bader_charge_e": -0.32, "electronic_energy_to_part_the_unrelaxed_fragments_kJ_per_mol": 309, "their_relaxation_afterwards_kJ_per_mol": {"the rest": -1, "the ligand": 0}}, "ceilings_on_the_rate": {"method": "A rough ceiling, as no path was searched: the equilibrium constant, times the rate at which the two products would rejoin if every collision of hard spheres 5 Å across did so, and at most kT/h. A barrier to rejoining, a change of spin or the need to line up makes the real rate lower, perhaps by powers of ten. It's the forward rate alone, in the high-pressure limit, so a small molecule at a reactor's pressure can be far slower, and a surface far faster. The rates aren't checked against measurements, and an error of 10 kJ/mol changes one 8-fold at 300 °C. The methods share their entropies, whose error can be tenfold too, and isn't in the spread.", "200 °C": {"log10_of_the_rate_per_s": {"ωB97M-V": -16.5, "PBE0-D3(BJ)": -15.1, "r²SCAN-D4": -15.0, "ωB97M(2)": -16.9, "CCSD(T)": -16.8}, "spread_across_methods_in_powers_of_ten": 1.9, "in_ωB97M-V": {"set_by": "the products' parting", "ΔH_kJ_per_mol": 307, "log10_of_the_prefactor_of_exp(−ΔH/RT)_per_s": 17.4}}, "300 °C": {"log10_of_the_rate_per_s": {"ωB97M-V": -10.6, "PBE0-D3(BJ)": -9.5, "r²SCAN-D4": -9.4, "ωB97M(2)": -10.9, "CCSD(T)": -10.9}, "spread_across_methods_in_powers_of_ten": 1.5, "in_ωB97M-V": {"set_by": "the products' parting", "ΔH_kJ_per_mol": 308, "log10_of_the_prefactor_of_exp(−ΔH/RT)_per_s": 17.4}}, "400 °C": {"log10_of_the_rate_per_s": {"ωB97M-V": -6.5, "PBE0-D3(BJ)": -5.5, "r²SCAN-D4": -5.5, "ωB97M(2)": -6.8, "CCSD(T)": -6.7}, "spread_across_methods_in_powers_of_ten": 1.3, "in_ωB97M-V": {"set_by": "the products' parting", "ΔH_kJ_per_mol": 308, "log10_of_the_prefactor_of_exp(−ΔH/RT)_per_s": 17.4}}}, "species": [{"species": "SnH3I", "name": "trihydridoiodotin", "formula": "H3ISn", "spin": "singlet", "starts_relaxed": {"by the learned potential": 16, "by DFT, until clearly higher": 3}, "in_PBE0-D3(BJ)": {"bonds_to_the_centre": [{"ligand": "H", "count": 3, "distances_Å": {"Sn–H": 1.702}, "bond_order": 0.93, "relaxed_force_constant_N_per_m": 225, "ligand's_intrinsic_charge_e": -0.13}, {"ligand": "I", "count": 1, "distances_Å": {"Sn–I": 2.686}, "bond_order": 0.95, "relaxed_force_constant_N_per_m": 155, "ligand's_intrinsic_charge_e": -0.25}], "angles_degrees": {"H–Sn–H": [112], "H–Sn–I": [107]}, "centre's_charge_e": {"intrinsic": 0.63, "Bader": 1.4}, "dipole_moment_D": 1.97, "highest_filled_level_eV": -7.55, "orbital_gap_eV": 6.14, "zero_point_energy_kJ_per_mol": 54.3, "entropy_at_298_K_J_per_mol_K": 296, "strongest_harmonic_infrared_bands_[cm⁻¹,km/mol]": [[451, 21], [678, 284], [705, 113], [1957, 75], [1965, 250]], "atoms_Å": "Sn 0.000 0.000 0.000; H -0.194 -1.163 -1.228; H -1.472 0.766 0.381; H 0.753 -0.656 1.379; I 1.643 1.893 -0.965"}}, {"species": "SnH2I", "name": "dihydridoiodotin", "formula": "H2ISn", "spin": "doublet", "⟨S²⟩_in_ωB97M-V": 0.753, "starts_relaxed": {"by the learned potential": 16, "by DFT, until clearly higher": 3}, "in_PBE0-D3(BJ)": {"bonds_to_the_centre": [{"ligand": "H", "count": 2, "distances_Å": {"Sn–H": 1.725}, "bond_order": 0.93, "relaxed_force_constant_N_per_m": 200, "ligand's_intrinsic_charge_e": -0.12}, {"ligand": "I", "count": 1, "distances_Å": {"Sn–I": 2.694}, "bond_order": 1.05, "relaxed_force_constant_N_per_m": 148, "ligand's_intrinsic_charge_e": -0.21}], "angles_degrees": {"H–Sn–H": [110], "H–Sn–I": [106]}, "centre's_charge_e": {"intrinsic": 0.45, "Bader": 1.04}, "centre's_intrinsic_spin_population": 0.77, "dipole_moment_D": 1.83, "highest_filled_level_eV": -6.44, "orbital_gap_eV": 2.76, "zero_point_energy_kJ_per_mol": 33.1, "entropy_at_298_K_J_per_mol_K": 306, "strongest_harmonic_infrared_bands_[cm⁻¹,km/mol]": [[202, 15], [516, 53], [676, 89], [1828, 107], [1872, 181]], "atoms_Å": "Sn 0.000 0.000 0.000; H 1.280 -0.945 -0.665; H 0.503 1.638 0.197; I -0.448 -0.964 2.475"}}, {"species": "H", "name": "hydrogen atom", "formula": "H", "smiles": "[H]", "spin": "doublet", "⟨S²⟩_in_ωB97M-V": 0.75}], "run_times": ["search over shapes, conformers and spins, with the learned potential OrbMol-v2, 2 runs (4 to 5 atoms): 15 to 21 s each on 4 vCPUs (AMD EPYC).", "PBE0-D3(BJ) relaxations and vibrations, in the DFT code, 3 runs (1 to 5 atoms): 4 to 316 s each on 4 vCPUs (AMD EPYC, Intel Xeon).", "single points in four functionals, with PBE0's charges and bond orders, in the DFT code, 3 runs (1 to 5 atoms): 7 to 58 s each on 4 vCPUs (AMD EPYC, Intel Xeon).", "PBE0 single points without and with spin–orbit coupling, in the DFT code, 3 runs (1 to 5 atoms): 3 to 16 s each on 4 vCPUs (AMD EPYC).", "CCSD(T) in a triple-zeta basis, and MP2 in a quadruple-zeta one, in the DFT code, 2 runs (4 to 5 atoms): 23 to 34 s each on 8 vCPUs (AMD EPYC).", "CCSD(T) in a triple-zeta basis, and MP2 in a quadruple-zeta one, in the DFT code (1 atoms): 2 s on 4 vCPUs (AMD EPYC).", "PBE0-D3(BJ) single points of the two unrelaxed fragments, in the DFT code (4 atoms): 8 s on 4 vCPUs (AMD EPYC)."]}